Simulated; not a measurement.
{"formula": "PbZnSiO4", "space_group": "Pna2_1", "property": "orbital make-up of the electronic states", "method": {"name": "r²SCAN, with Löwdin's projections of the states", "program": "our DFT code", "known_error": "In our tests on 61 crystals, our DFT code and VASP agreed within 0.05 eV on a centre and 1 point on a share nine times in ten, but another choice of orbitals often changes a share by 10 to 60% of itself, and typically moves a centre by 0.1 eV, or by 0.3 for an early metal's d and 0.7 for a metal's p."}, "notes": ["Our DFT code projects the states on free atoms' orbitals, made orthogonal by Löwdin's method, and our own script averages over energy, so counts and shares are approximate.", "A shell's centre is the mean energy of the middle 80% of its filled states, over all its element's atoms, and its marks are the means around their 10% and 90% points. Its count includes its share of the bonds, so a formally empty shell has one too.", "What a shell has below the lowest energy that is counted, as in the 2s bands of N, O and F, is left out, so its count can be short.", "In our tests against measurement (in arXiv:1505.05245 and arXiv:2007.11150), r²SCAN put the d states of Zn and Cd 1.6 to 3.2 eV too high.", "Energies are from the valence-band top, and states are counted down to −12 eV, or −17 for Pb 6s and Zn 3d. A shell may have gaps between its marks, so its centre is a mean and needn't be a level. Weight in a distant band can pull a mark far out, and the centre too.", "The shares of the highest filled and the lowest empty state are means over any states that are degenerate with them. Those within 0.3 eV can differ, since a flatter band nearby can outweigh that state.", "The rest of the states lies in shells that aren't named, such as most elements' outer s, or in no orbital, as between the atoms. Most metals' empty p shells aren't projected on, so their neighbours' counts and shares take in part of that weight.", "These states are calculated without spin–orbit coupling, which would split Pb 6p.", "The remaining notes are on the crystal's structure and ground state.", "The gap in r²SCAN is typically 20 to 30% too narrow, by our tests.", "With spin–orbit coupling a gap in r²SCAN is usually too narrow, so it needn't be nearer the real one than the gap without."], "caution": "The crystal's structure or ground state is in some doubt; see the notes after the results.", "structure": {"cell": {"a": 8.253, "b": 18.969, "c": 5.058}, "sites": [["Pb", "4a", 0.0361, 0.2307, 0], ["Pb", "4a", 0.1492, 0.4415, 0.0267], ["Zn", "4a", 0.0003, 0.0574, 0.4716], ["Zn", "4a", 0.1796, 0.6561, 0.9696], ["Si", "4a", 0.1986, 0.3226, 0.4735], ["Si", "4a", 0.2306, 0.0729, 0.9623], ["O", "4a", 0.036, 0.3544, 0.3223], ["O", "4a", 0.0698, 0.0351, 0.8331], ["O", "4a", 0.1107, 0.5254, 0.3993], ["O", "4a", 0.1507, 0.8714, 0.8886], ["O", "4a", 0.1696, 0.3191, 0.7894], ["O", "4a", 0.2016, 0.0804, 0.2812], ["O", "4a", 0.2196, 0.2433, 0.3455], ["O", "4a", 0.2486, 0.1519, 0.8353]], "relaxed_in": "r²SCAN", "starting_structure": "a measured one from the Crystallography Open Database"}, "values": {"filled_shells": {"Pb 6s": {"electrons_per_atom": 1.8, "centre_eV": -5.25, "lower_mark_eV": -7.3, "upper_mark_eV": -0.5}, "Pb 6p": {"electrons_per_atom": 0.9, "centre_eV": -2.87, "lower_mark_eV": -5.0, "upper_mark_eV": -0.7}, "Zn 3d": {"electrons_per_atom": 9.9, "centre_eV": -4.37, "lower_mark_eV": -5.7, "upper_mark_eV": -2.1}, "Si 3p": {"electrons_per_atom": 0.9, "centre_eV": -4.32, "lower_mark_eV": -6.4, "upper_mark_eV": -2.1}, "O 2p": {"electrons_per_atom": 5.2, "centre_eV": -2.86, "lower_mark_eV": -6.2, "upper_mark_eV": -0.8}}, "shares_within_0.3_eV_of_the_valence_band_top_percent": {"O 2p": 71, "Pb 6s": 19, "Pb 6p": 6, "Zn 3d": 2, "the rest": 2}, "shares_within_0.3_eV_of_the_conduction_band_bottom_percent": {"Pb 6p": 69, "O 2p": 9, "Si 3p": 1, "Pb 6s": 1, "the rest": 20}, "shares_of_the_highest_filled_state_percent": {"O 2p": 70, "Pb 6s": 19, "Pb 6p": 7, "Zn 3d": 2, "the rest": 2}, "shares_of_the_lowest_empty_state_percent": {"Pb 6p": 70, "O 2p": 9, "Si 3p": 1, "the rest": 20}}, "ground_state": {"method": "r²SCAN", "program": "our DFT code", "energy_above_hull_meV_per_atom": 0, "magnetic_order": "none"}, "notes_on_the_results": {"notes": ["The remaining notes are on the crystal's structure and ground state.", "The ground state's band edges weren't searched for again with spin–orbit coupling, so its gap with that may be too wide."]}, "run_times": {"this_property": ["Our DFT code, r²SCAN single point with density of states (56 atoms, 45 k-points, 231-point k-mesh for the density of states): 3.8 min on 16 vCPUs (AMD EPYC)."]}}